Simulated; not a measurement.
{"formula": "SrPdGe", "space_group": "I4_1md", "property": "relaxed structure and formation energy", "method": {"name": "r²SCAN", "program": "dft", "known_error": "On alloys and other crystals with few anions or none in our tests, it missed measured formation enthalpies by 0.05 eV per atom and volumes by 1.5% on average. Its competing phases and elements may have used any of our builds. Put on one zero, their energies agreed within 0.13 meV per atom in nine of ten, but about one magnetic run in fifty ended in another state."}, "notes": ["A learned potential took the relaxation's first steps, and DFT finished it. No distortion of lower symmetry was looked for, except any that an order of spins or orbitals brings, so the crystal may be unstable against one.", "The hull is built from a list of measured and predicted phases of these elements, in the same method. Most of those were relaxed by a learned potential and then loosely by DFT, which in a few left the potential's cell as it was.", "In our tests the cohesive energies of 22 transition metals missed by 0.4 eV per atom on average, and a compound carries its elements' errors in proportion.", "The states at the Fermi level are averaged over about 0.1 eV.", "The formation energy is relative to fcc Sr (ferromagnetic in r²SCAN, unlike the real metal; the moments lower that metal by about 8 meV per Sr atom), fcc Pd (ferromagnetic in r²SCAN, unlike the real metal; the moments lower that metal by about 10 meV per Pd atom) and diamond Ge."], "structure": {"cell": {"a": 4.504, "c": 14.232}, "sites": [["Sr", "4a", 0, 0, 0], ["Pd", "4a", 0, 0, 0.4104], ["Ge", "4a", 0, 0, 0.5828]], "relaxed_in": "r²SCAN", "before_relaxation": {"source": "a calculated one from the Alexandria database", "space_group": "I4_1md", "cell": {"a": 4.52, "c": 14.423}, "sites": [["Sr", "4a", 0, 0, 0], ["Pd", "4a", 0, 0, 0.4112], ["Ge", "4a", 0, 0, 0.5832]]}}, "values": {"formation_energy_eV_per_atom": -0.763, "energy_above_hull_meV_per_atom": 34, "cohesive_energy_eV_per_atom": 4.02, "band_gap_eV": 0.0, "states_at_fermi_level_per_eV_per_atom": 0.42, "unenhanced_sommerfeld_coefficient_mJ_per_K2_per_mol_of_atoms": 0.99, "density_g_per_cm3": 6.14, "volume_Å3_per_atom": 24.05, "magnetic_order": "none", "dimensions_of_bonding": 3, "is_polar": true, "nearest_neighbours_Å": {"Pd–Ge": 2.45, "Sr–Pd": 3.21}, "neighbours": {"Sr": "6 Pd (2 at 3.21 and 4 at 3.43 Å) and 6 Ge (2 at 3.28 and 4 at 3.40 Å)", "Pd": "3 Ge (1 at 2.45 and 2 at 2.51 Å) and 6 Sr (2 at 3.21 and 4 at 3.43 Å)", "Ge": "3 Pd (1 at 2.45 and 2 at 2.51 Å) and 6 Sr (2 at 3.28 and 4 at 3.40 Å)"}, "lowest_mixture_of_other_formulas": [{"formula": "Sr5Pd6Ge6", "space_group": "Im-3m", "share_of_atoms": 0.708, "formation_energy_eV_per_atom": -0.785, "structure_is_by_analogy": true}, {"formula": "Sr2Pd2Ge", "space_group": "Fdd2", "share_of_atoms": 0.208, "formation_energy_eV_per_atom": -0.758, "structure_is_by_analogy": true}, {"formula": "SrGe", "space_group": "Cmcm", "share_of_atoms": 0.083, "formation_energy_eV_per_atom": -0.721, "structure_is_from": "the Materials Project"}], "energy_above_that_mixture_meV_per_atom": 11}, "notes_on_the_results": {"notes": ["The crystal lies 34 meV per atom above another structure of this formula, one from Alexandria in space group P2_1/c. That structure has a formation energy of −0.797 eV per atom and 23.5 Å³ per atom, and is listed with 12 atoms in its primitive cell. On its own mesh of k-points, that structure's gap is zero in r²SCAN.", "No lower state came from starting with parallel or opposed spins."]}, "run_times": {"relaxation_and_ground_state": ["The learned potential PET-MAD, first guess at the structure, which DFT may not use (6 atoms): 11 s on 4 vCPUs (AMD EPYC).", "r²SCAN single point, 8 runs (6 atoms): from 10 s (243 k-points, light settings) to 33 s (243 k-points, spin-polarised, light settings) on 4 vCPUs (Intel Xeon), summing to 2.9 min.", "r²SCAN single point, 2 runs (spin-polarised, light settings): 8 s (12 atoms, 128 k-points) and 17 s (24 atoms, 64 k-points) on 16 vCPUs (AMD EPYC).", "r²SCAN relaxation (6 atoms, 288 k-points, 4 steps): 23 s on 4 vCPUs (Intel Xeon).", "r²SCAN single point with band energies (6 atoms, 288 k-points, bands at 172 k-points): 29 s on 4 vCPUs (Intel Xeon).", "Together these used 22 vCPU-minutes."]}}